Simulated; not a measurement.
{"capacitor": "A film of polar (Pca2₁) Hf₀.₅Zr₀.₅O₂ (111), 6 cation planes thick, at the polar bulk's lattice, between Pt(111) electrodes, with 1/2 O added for each outermost cation at the top face", "model": "It's a periodic stack at 0 K, which starts as one domain with abrupt, coherent interfaces, though the search may move their outermost anions. One slab of the electrode joins the film's top to the next image's bottom, which shorts the capacitor. The cell's area is 45.3 Å², each plane has 4 of the film's cations, and the electrodes are strained onto it. The alloy is one ordered arrangement, with the same composition in every layer, so its gap can differ from a random alloy's. Unless a change is named, the film starts stoichiometric, with each face ending in a whole plane of O, one for each outermost cation. Its polar axis is at about 55° to its normal. Polarisation is counted from the cubic fluorite's, with every O kept between its two planes of cations.", "method": "Plane-wave PAW DFT in VASP 6.6.1 at 520 eV, with 4 irreducible k-points, Gaussian smearing of 0.15 eV and no spin. For each face the learned potential PET-MAD proposed structures, from a basin-hopping search of the registry and the outermost atoms' places, at one orientation of the electrode. Where it found several low ones, they were ranked by three DFT steps each, in a film of 4 cation planes whose middle was held as in the bulk. The whole stack's atoms and its third cell vector were then relaxed in r²SCAN+rVV10, with PET-MAD proposing the steps. Every other method is a single point on that structure. A barrier is the distance from the Fermi level to the film's band edge, extrapolated to its outermost cations along the straight line of the electrostatic potential at its middle's atoms, whose slope is the field. In a polar (001) fluorite that line is fitted with a tail from each face, which falls to 31% a plane, so its field is the one that the middle would have without the faces' distortions. r²SCAN+rVV10's edges are those of a crystal that repeats the film's middle, on a Γ-centred mesh and without spin–orbit coupling. Each other method's edges are those, moved by its difference from r²SCAN+rVV10 in the bulk. r²SCAN+rVV10, PBEsol, LDA and RPBE, whose gaps are too small, are each self-consistent in the whole stack, as is TASK, whose gap is wider. The values with HSE06's edges keep r²SCAN+rVV10's potential and Fermi level in the stack. The polarisation is the Berry phase of the crystal that repeats the middle, and the displacement field adds the electrons' response to the film's field, by PBEsol's optical permittivity. A layer's offset is null where it lacks a fifth or more of the bulk's anions. A contact is a pair within 1.2 times the sum of its covalent radii, and isn't a bond where anions lie between two metals.", "known_errors": "These ideal interfaces miss our marks against measured ones, which are rough, oxidised and full of defects. Our 52 barriers with HSE06's edges are a mean of 0.6 eV (28%) off, counting three that we couldn't calculate as wholly wrong, and their changes between electrodes 0.47 eV (94%), with 71% of signs right. In GaN the Fermi level always came out too near the valence band, by up to 1.2 eV. In our own tests, HSE06 in the whole stack differed from its edges alone by a mean of 0.15 eV, and by up to 0.7 (25%). An electrode twice as thick moved two stacks' barriers by up to 0.07 eV (3%), and Quantum ESPRESSO matched VASP's PBEsol barriers to a mean of 0.01 eV (under 1%). The barriers' changes on switching also miss our mark. Eight are a mean of 0.7 eV (130%) from measured ones, which is worse than guessing no change. SrRuO₃'s screening length on BaTiO₃ is 2.1 and 3.4 times two measured ones. An electrode twice as thick moved two stacks' changes by 0.05 eV (14 and 10%). The four built-in voltages that we checked against measurements were a mean of 1.3 V (about 190%) off, and two had the wrong sign. These energies have no measured values to be checked against. Faces of nearly the same energy can have very different barriers, and the search can miss a lower one. Between HfO₂, Hf₀.₅Zr₀.₅O₂ and ZrO₂ on one electrode, beyond the usual shift between those films, 30% of the barriers differed by over 0.25 eV (14% of their mean), and the worst by 2.5 eV, which can reverse the change on switching. So such a difference may come from the face that was found, and not from the film or electrode.", "numerical_checks": {"polarised_upwards": "The relaxation took 6 DFT points, and left a largest force of 0.022 eV/Å. A single point with spin ended with no moment over 0.05 µB. A finer k-mesh moves PBEsol's barriers by up to 0.007 eV (0.2% of its gap), and the voltage across the film from 0.845 to 0.843 V (by 0%).", "polarised_downwards": "The relaxation took 5 DFT points, and left a largest force of 0.020 eV/Å. A single point with spin ended with no moment over 0.05 µB. A finer k-mesh moves PBEsol's barriers by up to 0.017 eV (0.4% of its gap), and the voltage across the film from 0.684 to 0.668 V (by 2%)."}, "doubts": ["Some of these results are doubtful; see the notes after them."], "the_film's_bulk": {"lattice": "stress-free", "atoms_in_its_cell": 12, "that_cell's_r²SCAN+rVV10_edges_A": [5.245, 5.035, 5.057], "angles_deg": [90.0, 90.0, 90.0], "gaps_eV": {"r²SCAN+rVV10": 4.59, "PBEsol": 4.03, "LDA": 3.97, "RPBE": 4.14, "TASK": 5.33, "HSE06": 5.75}, "the_polar_phase's_r²SCAN+rVV10_polarisation_across_the_film_uC_per_cm2": 31.9, "its_PBEsol_optical_permittivity": 5.31}, "the_electrodes": {"crystal": "fcc Pt", "face": "Pt(111)", "r²SCAN+rVV10_bulk_a_b_c_A": [3.935, 3.935, 3.935], "principal_strains_to_fit_the_film_percent": [-0.5, -3.1], "atomic_planes": 5, "atoms_in_its_first_plane": {"Pt": 7}}, "on_switching": {"about": "Each polarity has its own lowest interfaces, so these include any change in their bonding or registry, which a real electrode may not follow. The effective screening length is ε₀ times the barrier's change over the displacement field's, and is negative where that bonding outweighs the imperfect screening.", "the_bottom_electrode": {"electron_barrier_with_the_polarisation_pointing_away_less_towards_it_eV": {"r²SCAN+rVV10": 0.23, "PBEsol": 0.2, "LDA": 0.2, "RPBE": 0.2, "TASK": 0.29, "the_methods_agree_in_sign": "yes", "PBEsol_on_a_finer_k-mesh": 0.19}, "r²SCAN+rVV10_effective_screening_length_A": 0.03}, "the_top_electrode": {"electron_barrier_with_the_polarisation_pointing_away_less_towards_it_eV": {"r²SCAN+rVV10": -0.39, "PBEsol": -0.36, "LDA": -0.36, "RPBE": -0.36, "TASK": -0.44, "the_methods_agree_in_sign": "yes", "PBEsol_on_a_finer_k-mesh": -0.36}, "r²SCAN+rVV10_effective_screening_length_A": -0.05}, "built-in_voltage_as_the_top's_electron_barrier_less_the_bottom's_interpolated_to_no_displacement_field_V": {"r²SCAN+rVV10": 0.82, "PBEsol": 0.73, "LDA": 0.73, "RPBE": 0.75, "TASK": 0.93, "the_methods_agree_in_sign": "yes"}, "mean_of_the_two_electron_barriers_upwards_less_downwards_eV": {"r²SCAN+rVV10": 0.31, "PBEsol": 0.28, "LDA": 0.28, "RPBE": 0.28, "TASK": 0.36, "the_methods_agree_in_sign": "yes"}, "energy_polarised_upwards_less_downwards_J_per_m2": {"the_methods_agree_in_sign": "yes", "PBEsol_on_a_finer_k-mesh": -0.51}}, "what_the_change_does": {"about": "These are against the same capacitor with no change. The changed face was searched afresh, so they include any change in its reconstruction or registry, which can outweigh a small change's own effect. The O comes from O₂ at 0 K, with no zero-point energy or correction of the molecule's binding.", "without_the_change": "It stays polar, with 100% of the bulk's polarisation across its middle.", "polarised_upwards": {"outcome": "It stays polar, with 141% of the bulk's polarisation across its middle, though at a face it became distorted.", "shift_of_the_top's_electron_barrier_eV": {"r²SCAN+rVV10": 1.18, "PBEsol": 1.06, "LDA": 1.07, "RPBE": 1.08, "TASK": 1.34, "the_methods_agree_in_sign": "yes"}, "energy_of_the_change_eV_for_each_atom_added": {"r²SCAN+rVV10": -1.72, "PBEsol": -1.55, "LDA": -1.94, "RPBE": -1.06, "the_methods_agree_in_sign": "yes", "PBEsol_on_a_finer_k-mesh": -1.55}}, "polarised_downwards": {"outcome": "It stays polar, with 73% of the bulk's polarisation across its middle.", "shift_of_the_top's_electron_barrier_eV": {"r²SCAN+rVV10": 0.8, "PBEsol": 0.71, "LDA": 0.72, "RPBE": 0.73, "TASK": 0.89, "the_methods_agree_in_sign": "yes"}, "energy_of_the_change_eV_for_each_atom_added": {"the_methods_agree_in_sign": "yes", "PBEsol_on_a_finer_k-mesh": -0.83}}}, "polarised_upwards": {"outcome": "It stays polar, with 141% of the bulk's polarisation across its middle, though at a face it became distorted.", "between_the_outermost_cation_planes_A": 14.64, "barriers_at_the_bottom_and_top_eV": {"HSE06's edges on r²SCAN+rVV10's line-up": {"for_electrons": [3.08, 4.01], "for_holes": [2.72, 1.79]}, "r²SCAN+rVV10": {"for_electrons": [2.65, 3.59], "for_holes": [1.98, 1.05]}, "PBEsol": {"for_electrons": [2.32, 3.16], "for_holes": [1.75, 0.91]}, "LDA": {"for_electrons": [2.27, 3.11], "for_holes": [1.75, 0.9]}, "RPBE": {"for_electrons": [2.39, 3.25], "for_holes": [1.8, 0.94]}, "TASK": {"for_electrons": [3.17, 4.2], "for_holes": [2.21, 1.17]}, "PBEsol_on_a_finer_k-mesh": {"for_electrons": [2.33, 3.17], "for_holes": [1.75, 0.9]}}, "upward_field_in_the_film_MV_per_cm": {"r²SCAN+rVV10": 6.4, "PBEsol": 5.8, "LDA": 5.8, "RPBE": 5.9, "TASK": 7.0}, "r²SCAN+rVV10_in_the_middle": {"upward_polarisation_of_its_structure_at_no_field_uC_per_cm2": 45.0, "upward_displacement_field_uC_per_cm2": 48.0, "strain_across_the_film_percent": -0.5}, "r²SCAN+rVV10_cation_planes_from_the_bottom": {"height_A": [0.0, 2.95, 5.89, 8.84, 11.75, 14.64], "cations'_offset_above_their_layer's_anions_A": [0.18, 0.22, 0.22, 0.22, 0.23, 0.28], "that_offset_in_the_bulk_A": [0.17, 0.17, 0.17, 0.17, 0.17, 0.17], "states_at_the_Fermi_level_per_eV_and_cation": [0.026, 0.0017, 9.1e-05, 0.00013, 0.0022, 0.025], "nearest_phase_of_each_layer": ["polar upwards", "polar upwards", "polar upwards", "polar upwards", "polar upwards", "distorted"], "cations'_mean_Bader_charge_e": [2.63, 2.67, 2.67, 2.67, 2.67, 2.63]}, "r²SCAN+rVV10_interfaces": {"bottom": {"outermost_cations_to_the_electrode's_first_plane_A": 3.04, "that_plane's_buckling_A": 0.18, "outermost_non-metals'_heights_beyond_those_cations_A": {"O": [0.56, 0.83, 0.94, 1.12]}, "contacts_from_the_film_to_the_electrode": [{"pair": "O–Pt", "per_nm2": 6.6, "shortest_and_mean_A": [2.0, 2.08]}, {"pair": "Hf–Pt", "per_nm2": 13.3, "shortest_and_mean_A": [3.09, 3.46]}, {"pair": "Zr–Pt", "per_nm2": 8.8, "shortest_and_mean_A": [3.17, 3.38]}], "Bader_charge_of_the_electrode's_nearer_half_e_per_nm2": 0.76, "outermost_non-metals'_mean_Bader_charges_e": {"O": -1.2}, "search": "Of 192 structures relaxed on PET-MAD, no other was distinct and low enough to try in DFT."}, "top": {"outermost_cations_to_the_electrode's_first_plane_A": 3.09, "that_plane's_buckling_A": 0.19, "outermost_non-metals'_heights_beyond_those_cations_A": {"O": [-0.8, 0.7, 0.87, 0.98, 1.08, 1.23]}, "contacts_from_the_film_to_the_electrode": [{"pair": "O–Pt", "per_nm2": 8.8, "shortest_and_mean_A": [1.96, 2.04]}, {"pair": "Hf–Pt", "per_nm2": 13.3, "shortest_and_mean_A": [3.14, 3.51]}, {"pair": "Zr–Pt", "per_nm2": 11.0, "shortest_and_mean_A": [3.28, 3.49]}], "the_film_is_reconstructed_here": "Its atoms under the outermost cations lie up to 0.9 Å from the bulk's sites.", "Bader_charge_of_the_electrode's_nearer_half_e_per_nm2": 1.78, "outermost_non-metals'_mean_Bader_charges_e": {"O": -1.18}, "search": "PET-MAD relaxed 192 structures, and DFT tried 4. In J/m² over the chosen one they had 0.00, 0.03, 0.18, 0.27 in r²SCAN+rVV10, roughly, and 0.00, 0.03, 0.05, 0.08 on PET-MAD."}}, "r²SCAN+rVV10_structure": {"formula": "O50Hf12Zr12Pt35", "cell_A": [[-3.486, 6.227, 0.0], [-7.27, 0.0, 0.0], [-0.935, 2.945, 30.334]], "only_these_atoms_are_printed": "those from 0.7 Å inside the outermost cations' planes to 3.7 Å outside", "atoms_x_y_z_A": "Pt -10.13 6.12 -3.12; Pt -8.11 4.28 -3.11; Pt -6.07 2.52 -3.07; Pt -4.06 0.73 -3.04; Pt -5.52 5.18 -3.04; Pt -1.46 1.60 -2.99; Pt -3.47 3.42 -2.94; O -8.16 4.28 -1.12; O -1.30 1.36 -0.94; O -3.58 3.90 -0.83; O -5.86 0.90 -0.56; O -5.75 5.05 -0.37; Hf -3.78 5.93 -0.18; Zr -7.62 5.95 0.00; Zr -5.43 2.92 0.01; Hf -1.93 2.98 0.16; O -3.66 1.74 0.49; O -5.17 5.26 14.14; Hf -6.84 4.02 14.51; Zr -3.33 4.13 14.58; Zr -1.12 1.06 14.67; Hf -4.91 1.13 14.81; O -10.18 6.15 15.34; O -2.97 1.80 15.51; O -5.13 3.21 15.62; O -7.53 5.54 15.72; O -7.69 2.61 15.88; Pt -3.13 1.72 17.64; Pt -5.20 3.49 17.67; Pt -7.24 5.29 17.70; Pt -4.61 6.16 17.76; Pt -2.61 4.39 17.77; Pt -5.83 0.77 17.78; Pt -7.82 2.63 17.83"}}, "polarised_downwards": {"outcome": "It stays polar, with 73% of the bulk's polarisation across its middle.", "between_the_outermost_cation_planes_A": 14.75, "barriers_at_the_bottom_and_top_eV": {"HSE06's edges on r²SCAN+rVV10's line-up": {"for_electrons": [2.84, 3.62], "for_holes": [2.88, 2.11]}, "r²SCAN+rVV10": {"for_electrons": [2.42, 3.2], "for_holes": [2.14, 1.37]}, "PBEsol": {"for_electrons": [2.12, 2.81], "for_holes": [1.87, 1.19]}, "LDA": {"for_electrons": [2.07, 2.76], "for_holes": [1.88, 1.19]}, "RPBE": {"for_electrons": [2.19, 2.88], "for_holes": [1.92, 1.23]}, "TASK": {"for_electrons": [2.88, 3.76], "for_holes": [2.42, 1.54]}, "PBEsol_on_a_finer_k-mesh": {"for_electrons": [2.14, 2.81], "for_holes": [1.86, 1.19]}}, "upward_field_in_the_film_MV_per_cm": {"r²SCAN+rVV10": 5.3, "PBEsol": 4.6, "LDA": 4.7, "RPBE": 4.7, "TASK": 6.0}, "r²SCAN+rVV10_in_the_middle": {"upward_polarisation_of_its_structure_at_no_field_uC_per_cm2": -23.3, "upward_displacement_field_uC_per_cm2": -20.8, "strain_across_the_film_percent": 0.1}, "r²SCAN+rVV10_cation_planes_from_the_bottom": {"height_A": [0.0, 2.93, 5.88, 8.84, 11.8, 14.75], "cations'_offset_above_their_layer's_anions_A": [-0.19, -0.13, -0.14, -0.13, -0.13, -0.11], "that_offset_in_the_bulk_A": [-0.17, -0.17, -0.17, -0.17, -0.17, -0.17], "states_at_the_Fermi_level_per_eV_and_cation": [0.028, 0.002, 0.00011, 7.6e-05, 0.0011, 0.015], "nearest_phase_of_each_layer": ["polar downwards, but distorted", "polar downwards", "polar downwards", "polar downwards", "polar downwards", "polar downwards"], "cations'_mean_Bader_charge_e": [2.58, 2.67, 2.67, 2.67, 2.68, 2.66]}, "r²SCAN+rVV10_interfaces": {"bottom": {"outermost_cations_to_the_electrode's_first_plane_A": 2.77, "that_plane's_buckling_A": 0.33, "outermost_non-metals'_heights_beyond_those_cations_A": {"O": [-0.23, 0.64, 0.76, 0.86]}, "contacts_from_the_film_to_the_electrode": [{"pair": "O–Pt", "per_nm2": 6.6, "shortest_and_mean_A": [2.06, 2.11]}, {"pair": "Hf–Pt", "per_nm2": 13.3, "shortest_and_mean_A": [2.85, 3.28]}, {"pair": "Zr–Pt", "per_nm2": 15.5, "shortest_and_mean_A": [2.87, 3.35]}], "Bader_charge_of_the_electrode's_nearer_half_e_per_nm2": -1.45, "outermost_non-metals'_mean_Bader_charges_e": {"O": -1.22}, "search": "PET-MAD relaxed 192 structures, and DFT tried 3. In J/m² over the chosen one they had 0.00, 0.00, 0.25 in r²SCAN+rVV10, roughly, and -0.01, 0.00, 0.18 on PET-MAD."}, "top": {"outermost_cations_to_the_electrode's_first_plane_A": 3.38, "that_plane's_buckling_A": 0.77, "outermost_non-metals'_heights_beyond_those_cations_A": {"O": [0.5, 0.63, 0.93, 1.24, 1.94, 2.23]}, "contacts_from_the_film_to_the_electrode": [{"pair": "O–Pt", "per_nm2": 15.5, "shortest_and_mean_A": [2.01, 2.05]}, {"pair": "Hf–Pt", "per_nm2": 8.8, "shortest_and_mean_A": [3.36, 3.47]}, {"pair": "Zr–Pt", "per_nm2": 2.2, "shortest_and_mean_A": [3.63, 3.63]}], "Bader_charge_of_the_electrode's_nearer_half_e_per_nm2": 3.76, "outermost_non-metals'_mean_Bader_charges_e": {"O": -1.1}, "search": "PET-MAD relaxed 192 structures, and DFT tried 4. In J/m² over the chosen one they had 0.00, 0.08, 0.10, 0.14 in r²SCAN+rVV10, roughly, and 0.00, 0.08, 0.08, 0.12 on PET-MAD."}}, "r²SCAN+rVV10_structure": {"formula": "O50Hf12Zr12Pt35", "cell_A": [[-3.486, 6.227, 0.0], [-7.27, 0.0, 0.0], [1.073, -2.997, 30.461]], "only_these_atoms_are_printed": "those from 0.7 Å inside the outermost cations' planes to 3.7 Å outside", "atoms_x_y_z_A": "Pt -5.49 2.92 -2.90; Pt -6.09 0.25 -2.87; Pt -8.15 2.02 -2.85; Pt -7.57 4.72 -2.80; Pt -2.90 3.80 -2.74; Pt -4.93 5.65 -2.70; Pt -3.49 1.17 -2.56; O -5.72 2.76 -0.86; O -7.82 4.45 -0.76; O -4.27 6.00 -0.64; Zr -9.72 4.86 -0.07; Zr -7.56 1.88 -0.04; Hf -5.91 4.76 -0.04; Hf -4.06 1.87 0.15; O -2.16 2.62 0.23; O -5.77 0.65 0.55; O -7.35 4.16 14.15; Hf -1.79 2.88 14.58; Zr -5.61 2.97 14.74; Zr -6.92 6.15 14.80; Hf -3.48 6.19 14.86; O -5.24 0.84 14.87; O -5.11 4.97 15.25; O -7.41 1.93 15.38; O -9.70 4.56 15.67; O -2.81 1.67 15.99; O -7.32 5.19 16.68; O -5.42 2.78 16.98; Pt -9.10 4.81 17.59; Pt -2.36 2.09 17.92; Pt -0.32 0.34 18.18; Pt -4.98 1.18 18.25; Pt -4.29 3.94 18.26; Pt -7.07 2.97 18.31; Pt -6.32 5.70 18.35"}}, "notes_on_the_results": {"doubts": ["With the film polarised upwards, the bottom electrode's planes 1 and 2, counted from the film, slid over the next by up to 0.7 Å, out of its crystal's stacking.", "With the film polarised upwards, the top electrode's planes 1 and 2, counted from the film, slid over the next by up to 0.7 Å, out of its crystal's stacking.", "With the film polarised downwards, the top electrode's plane 1, counted from the film, slid over the next by 1.4 Å, out of its crystal's stacking.", "In the capacitor that it's compared with, the bottom electrode's planes 1 and 2, counted from the film, slid over the next by up to 0.7 Å, out of its crystal's stacking.", "In the capacitor that it's compared with, the top electrode's planes 1 and 2, counted from the film, slid over the next by up to 0.7 Å, out of its crystal's stacking."]}, "run_times": ["r²SCAN+rVV10 relaxation of the film's bulk crystal in VASP (12 atoms): 830 s on 32 vCPUs (AMD EPYC).", "r²SCAN+rVV10, PBEsol, LDA, RPBE, TASK band edges of the film's bulk crystal in VASP (12 atoms): 117 s on 32 vCPUs (AMD EPYC).", "HSE06 band edges of the film's bulk crystal in VASP (12 atoms): 3,415 s on 32 vCPUs (AMD EPYC).", "r²SCAN+rVV10 Berry phases and PBEsol optical permittivity of the film's bulk crystal in VASP (12 atoms): 938 s on 32 vCPUs (AMD EPYC).", "r²SCAN+rVV10 relaxation of an electrode's bulk crystal in VASP (4 atoms): 309 s on 16 vCPUs (AMD EPYC).", "r²SCAN+rVV10 relaxation and single points of a molecule in VASP (2 atoms): 313 s on 16 vCPUs (AMD EPYC).", "search for an interface's structure with the learned potential PET-MAD, 4 runs (71 to 73 atoms): 346 to 588 s each on 32 vCPUs (AMD EPYC, Intel Xeon).", "first relaxation of a capacitor with the learned potential PET-MAD, 14 runs (83 to 109 atoms): 15 to 21 s each on 8 vCPUs (AMD EPYC, Intel Xeon).", "r²SCAN+rVV10 relaxation of a capacitor in VASP, with steps from PET-MAD, 15 runs (83 to 109 atoms): 1,013 to 5,116 s each on 32 vCPUs (AMD EPYC, Intel Xeon).", "r²SCAN+rVV10 single point of a capacitor in VASP, with Bader charges by critic2, 3 runs (107 to 109 atoms): 774 to 940 s each on 32 vCPUs (AMD EPYC).", "PBEsol, LDA, RPBE single points of a capacitor in VASP, 3 runs (107 to 109 atoms): 760 to 1,374 s each on 32 vCPUs (AMD EPYC, Intel Xeon).", "PBEsol single point of a capacitor in VASP, 3 runs (107 to 109 atoms): 1,030 to 1,102 s each on 32 vCPUs (AMD EPYC, Intel Xeon).", "r²SCAN+rVV10 single point of a capacitor with spin in VASP, 3 runs (107 to 109 atoms): 2,291 to 3,457 s each on 32 vCPUs (AMD EPYC, Intel Xeon).", "TASK single point of a capacitor in VASP, 3 runs (107 to 109 atoms): 1,038 to 1,267 s each on 32 vCPUs (AMD EPYC, Intel Xeon).", "r²SCAN+rVV10 band edges and Berry phase of a crystal that repeats the film's middle in VASP, 3 runs (12 atoms): 74 to 96 s each on 32 vCPUs (AMD EPYC, Intel Xeon)."]}